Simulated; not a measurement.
{"property": "capture of carriers at a defect's level", "host": "SiGe, ordered as zinc blende (the real alloy is random)", "formula": "SiGe", "space_group": "F-43m", "defect": "a vacancy of Ge", "symbol": "v_Ge", "level": "(-1/-2)", "series": ["Capture at the levels of v_Ge in SiGe, ordered as zinc blende (the real alloy is random)", "Capture at the (-1/-2) level of v_Ge in SiGe, ordered as zinc blende (the real alloy is random), alone and with a neighbouring defect", "Capture at the (-1/-2) level of defects on a site of Ge in SiGe, ordered as zinc blende (the real alloy is random)", "Capture at the (-1/-2) level of a vacancy on a group-IV site, in several hosts"], "method": "Every value is calculated by DFT, and not measured, in our plane-wave PAW DFT code. Each is under its method's name: the screened hybrid HSE06; DD-r²SCAN, which is r²SCAN with a share of 1/ε∞ = 0.081 of unscreened exact exchange; the middle-range hybrid HISS; or plain r²SCAN, whose gap is too narrow. The cell has 216 sites, on r²SCAN's lattice, with a shifted 2×2×2 k-mesh and smooth cutoffs centred on 360 eV (HSE06 and HISS) and 390 eV (DD-r²SCAN and r²SCAN). The defect's runs and the band edges take large frozen cores for Ge. Each charge's start came from a search of many sites, shapes and spins in r²SCAN and HSE06, on an earlier build. HSE06 relaxed those starts. To find two states that a downhill path joins, one charge's structure is then given the other charge and relaxed. Each method relaxed both states at those spins, and followed each along the line through the minima, with closed shells kept unpolarised. Lower electronic states were searched for at both minima's structures, and not at the other points. The points take a looser SCF tolerance than the default, which moved a test's energy by under 0.2 meV. Where the carrier leaves its orbital on the defect, the difference of the two curves is extended as a straight line. Levels have Kumagai and Oba's correction (Phys. Rev. B 89, 195205), and count from that method's own band edges. Cross-sections follow Alkauskas, Yan and Van de Walle (Phys. Rev. B 90, 075202), on each method's anharmonic curves. All take HSE06's electron–phonon coupling with the bands within 26 meV of the edge, uncorrected for the cell's charge, and a point charge's Sommerfeld factor at HSE06's harmonic mean mass. That analysis is by our own code. There is no spin–orbit coupling, dispersion term, vibrational entropy or narrowing of the gap by vibrations.", "lab_check": {"result": "This kind missed most of the marks that were set before it was compared with measurements. Only its levels passed. The figures are HSE06's, mostly for Si, Ge and GaN, and no gate oxide or silicon nitride was checked.", "levels": "Passed in HSE06 and DD-r²SCAN, and missed in the other two. 55 of 57 were found, and missed by 0.13 eV on average (10% of the gap), and by up to 0.67. DD-r²SCAN's missed by 0.13, HISS's by 0.18 and r²SCAN's by 0.28. Differences within a host missed by 0.14 eV, which is 90% of their mean size, though those over 0.2 eV had the right sign in 93% of pairs. The only three in oxides (Ga₂O₃ and ZnO) were all about 0.4 eV too shallow (34 to 71% of their depth). HSE06's gaps of GaN and AlN are 8% too narrow, and the other hybrids' 5 to 16% too wide. Oxides' gaps may be further off.", "relaxation_energies": "Missed. 20 were too large by 0.17 eV on average (53% of the measured mean), as an offset and not a factor, and the other hybrids' were larger still. In GaN about 0.07 eV of that comes from how the measured ones are defined. Changes within a host were good to 28%, and those over 0.1 eV had the right sign in 96% of pairs. Ten phonon energies were 37% too low, largely as they leave out the ions beyond the cell.", "light": "Missed. All 16 energies were too low, by 0.45 eV on average (17%; DD-r²SCAN's missed by 12% and HISS's by 11%) and by up to 1.3 in ZnO, though changes over 0.2 eV within a host all had the right sign. Ten widths in GaN were within 11% on average, but their order was unreliable.", "cross_sections": "Missed badly. 30 of 44 got a value. The 16 that release under three times their relaxation energy were off by a median factor of 10, and by up to 10⁵. The other 14 were off by a median factor of about 6,000, and by up to 10¹⁰ or more, nearly all too low, as were all 7 at attractive centres.", "barriers": "Missed. The cross-sections' own had a value for only 11, which missed by 0.02 eV on average, or as much as their size. Of the 16 classical barriers on the curves, 8 were under 0.1 eV, and the rest were 0.12 to 2.3 eV. So a high barrier or a small cross-section here doesn't show that the real capture is slow."}, "known_error": "A random sample, of 69 levels of 25 defects, was repeated in HSE06 in a cell about twice as large, at one k-point. In gaps over 2 eV the levels moved by 0.3% of the gap on average, the relaxation energies by 1.5% of their mean and the barriers by 5% of theirs. In narrower gaps those were 1.3%, 7% and 27%, the last mostly in a few cases. Cross-sections typically moved under twofold, but at worst by over 10⁵ (in Ge). By the later, fuller set of those repeats, about one in nine distances between the minima, and one in seven Huang–Rhys factors, moved by 10% or more. Searching 26 crossings in all coordinates changed their barriers by about 20% of their mean, and lowered 5 by over 0.1 eV. In a small cell, VASP's HSE06 repeated 172 sums of the two relaxation energies to 0.3% of their mean in the wider gaps, and to 0.5% in the narrower. In one more it ended in another electronic state, and was 55% higher. A barrier that rests on an extended curve is rough. Searching 61 defects again, with three times the random moves, found a lower state at 7 of their 183 stable charges (4%).", "definitions": "Q is the mass-weighted distance along the straight line from the higher charge's minimum (x = 0) to the lower's (x = 1). A charge's relaxation energy is its energy at the other's structure above its own minimum. Its phonon energy is from the cell's curvature along Q about that minimum, and its Huang–Rhys factor counts the phonons in its relaxation. A barrier on the curves is the least classical energy at which the two states meet, with the carrier at its band's edge. Tunnelling or a crossing off the line can make a real activation energy far lower, and a repulsive centre's field adds to it. Marcus's is (released − λ)²/4λ, for the mean relaxation energy λ, where the two are within twofold. A capture is inverted if it releases more than the final charge's relaxation energy. Light's energies are vertical ones, between the level and that band's edge. They're given where they lie in the gap and both charges keep the carrier on the defect, and don't show that it glows. A width is at half height, for a Gaussian. It takes one vibration along the line for all those in the cell, and so is narrower than they would give wherever soft and stiff ones both take part. A cross-section is for direct capture by many phonons alone, into one final structure, and is the coefficient over √(3kT/m), with the density-of-states mass. It leaves out capture through excited or hydrogen-like states, other vibrations, Auger capture and light, so a real one can be far larger. The carrier is taken to be in its band, though many oxides trap holes by themselves. A host's atom between the sites, with an empty site beside it, has sometimes just swung aside by about 1 Å, with its bonds whole. A small v is a vacancy.", "notes_with_values_in_HSE06_unless_they_name_another_method": ["Some of these results are doubtful; see the notes after them."], "band_gap_eV": {"HSE06": 1.09, "DD-r²SCAN": 1.1, "HISS": 1.35, "r²SCAN": 0.77}, "level_above_valence_band_eV": {"HSE06": 0.83, "DD-r²SCAN": 0.78, "HISS": 1.03, "r²SCAN": 0.61}, "distance_between_the_minima_u½Å": {"HSE06": 3.28, "DD-r²SCAN": 3.2, "HISS": 3.57, "r²SCAN": 3.07}, "longest_move_of_an_atom_Å": {"HSE06": 0.19, "DD-r²SCAN": 0.19, "HISS": 0.23, "r²SCAN": 0.18}, "states": [{"charge": -1, "net_spin_μB": 1, "structure_in_HSE06": "A 4-fold site of Ge is empty.", "relaxation_energy_eV": {"HSE06": 0.18, "DD-r²SCAN": 0.16, "HISS": 0.22, "r²SCAN": 0.08}, "phonon_energy_meV": {"HSE06": 13, "DD-r²SCAN": 13, "HISS": 14, "r²SCAN": 12}, "Huang_Rhys_factor": {"HSE06": 14.0, "DD-r²SCAN": 12.0, "HISS": 16.0, "r²SCAN": 7.1}}, {"charge": -2, "net_spin_μB": 2, "structure_in_HSE06": "A 4-fold site of Ge is empty.", "relaxation_energy_eV": {"HSE06": 0.18, "DD-r²SCAN": 0.17, "HISS": 0.22, "r²SCAN": 0.14}, "phonon_energy_meV": {"HSE06": 11, "DD-r²SCAN": 11, "HISS": 12, "r²SCAN": 11}, "Huang_Rhys_factor": {"HSE06": 16.0, "DD-r²SCAN": 15.0, "HISS": 19.0, "r²SCAN": 13.0}}], "electron_capture": {"reaction": "v_Ge(-1) + e⁻ → v_Ge(-2)", "centre": "repulsive", "energy_released_eV": {"HSE06": 0.27, "DD-r²SCAN": 0.32, "HISS": 0.32, "r²SCAN": 0.16}, "barrier_on_the_curves_eV": {"HSE06": 0.01, "DD-r²SCAN": 0.04, "HISS": 0.01, "r²SCAN": 0.0}, "Marcus's_barrier_eV": {"HSE06": 0.01, "DD-r²SCAN": 0.04, "HISS": 0.01, "r²SCAN": 0.01}, "emitted_light_eV": {"HSE06": 0.09, "DD-r²SCAN": 0.15, "HISS": 0.1}, "its_width_at_0_K_eV": {"DD-r²SCAN": 0.1}, "absorbed_light_that_frees_the_carrier_eV": {"HSE06": 0.45, "DD-r²SCAN": 0.48, "HISS": 0.54, "r²SCAN": 0.25}, "no_cross_section": "No usable electron–phonon coupling was obtained."}, "hole_capture": {"reaction": "v_Ge(-2) + h⁺ → v_Ge(-1)", "centre": "attractive", "energy_released_eV": {"HSE06": 0.83, "DD-r²SCAN": 0.78, "HISS": 1.03, "r²SCAN": 0.61}, "barrier_rests_on_an_extended_curve_in": "HSE06, DD-r²SCAN, HISS and r²SCAN", "barrier_on_the_curves_eV": {"HSE06": 0.62, "DD-r²SCAN": 0.76, "HISS": 0.86, "r²SCAN": 0.54}, "Marcus's_barrier_eV": {"HSE06": 0.58, "DD-r²SCAN": 0.58, "HISS": 0.74, "r²SCAN": 0.56}, "emitted_light_eV": {"HSE06": 0.64, "DD-r²SCAN": 0.62, "HISS": 0.81, "r²SCAN": 0.53}, "its_width_at_0_K_eV": {"HSE06": 0.1, "DD-r²SCAN": 0.09, "HISS": 0.11}, "absorbed_light_that_frees_the_carrier_eV": {"HSE06": 1.0, "DD-r²SCAN": 0.94, "HISS": 1.25, "r²SCAN": 0.75}, "doubts_on_the_cross_section": "In HSE06 the capture releases over three times its relaxation energy, where one vibration gives far too little, and other routes usually take over. An attractive centre often captures much faster through its hydrogen-like states.", "direct_multiphonon_cross_section_at_300_K_cm²": {"HSE06": 1.2e-21, "DD-r²SCAN": 3e-23, "HISS": 1.1e-24, "r²SCAN": 5e-20}, "its_range_among_the_hybrids_in_decades": 3.0, "in_HSE06": {"coupling_eV_per_u½Å": 0.016, "coupling_taken_at": "v_Ge(-1)", "Sommerfeld_factor_at_300_K": 11.0, "coefficient_at_300_K_cm³_per_s": 2.1e-14, "cross_section_cm²": {"150 K": "under 1e-24", "450 K": 4.2e-19}, "its_activation_energy_near_300_K_eV": 0.43}}, "agreement_between_methods": {"the_level_lies": {"in the gap's upper half": "HSE06, DD-r²SCAN, HISS and r²SCAN"}, "the_lower_barrier_on_the_curves_is": {"the electron's": "HSE06, DD-r²SCAN, HISS and r²SCAN"}, "the_electron's_capture_is": {"inverted": "HSE06, DD-r²SCAN, HISS and r²SCAN"}, "the_hole's_capture_is": {"inverted": "HSE06, DD-r²SCAN, HISS and r²SCAN"}, "range_of_λ_among_the_hybrids_as_percent_of_its_mean": 31}, "atoms_in_HSE06": {"orbital_that_takes_the_carrier": "By Löwdin's projections at x = 0.5 and one k-point, which can make like atoms differ, it has 23% on Si1 (mostly p), 18% on Si2 (mostly p) and 7% on Ge2 (mostly p), and 13% on the half of the atoms that is furthest from the defect.", "bonds_and_near_distances_that_change_most_Å_from_-1_to_-2": ["Si2–Si1 2.743 → 3.043", "Si4–Si3 3.306 → 3.043", "Si2–Si4 3.430 → 3.319", "Si2–Si3 3.43 → 3.32", "Si1–Si4 3.43 → 3.32", "Si1–Si3 3.43 → 3.32", "Si1–Ge1 2.594 → 2.507", "Si2–Ge2 2.594 → 2.507", "Si6–Ge2 2.497 → 2.445", "Si5–Ge1 2.497 → 2.445", "Ge4–Si4 2.469 → 2.507", "Si3–Ge3 2.469 → 2.507"], "shortest_distances_between_a_vacancy's_neighbours_Å": ["Si–Si 2.74 → 3.04 (3.92 in the perfect crystal)", "Si–Si 3.31 → 3.04 (3.92 in the perfect crystal)", "Si–Si 3.43 → 3.32 (3.92 in the perfect crystal)", "Si–Si 3.43 → 3.32 (3.92 in the perfect crystal)", "Si–Si 3.43 → 3.32 (3.92 in the perfect crystal)", "Si–Si 3.43 → 3.32 (3.92 in the perfect crystal)"], "columns": "atom | place at x = 0, in Å from the defect's middle | move to x = 1, in Å | moments at x = 0 and 1, in μB", "nearest_atoms": ["Si1 | 1.37 0.97 0.97 | -0.11 0.11 0.11 | 0.03 0.22", "Si2 | 1.38 -0.97 -0.97 | -0.11 -0.11 -0.11 | 0.03 0.22", "Si3 | -1.30 -1.17 1.17 | 0.04 0.09 -0.09 | 0.21 0.22", "Si4 | -1.30 1.17 -1.17 | 0.04 -0.09 0.09 | 0.21 0.22", "Ge1 | 0.03 2.54 2.54 | 0.03 0.09 0.09 | 0.00 0.07", "Ge2 | 0.03 -2.54 -2.54 | 0.03 -0.09 -0.09 | 0.00 0.07", "Ge3 | -0.06 -2.68 2.68 | 0.00 0.05 -0.05 | 0.06 0.07", "Ge4 | -0.06 2.68 -2.68 | 0.00 -0.05 0.05 | 0.06 0.07", "Si5 | 1.36 4.03 4.03 | 0.00 0.06 0.06 | 0.00 0.04", "Si6 | 1.36 -4.03 -4.03 | 0.00 -0.06 -0.06 | 0.00 0.04"]}, "curves_in_HSE06": {"columns": "x | Q in u½Å | the cell's energy in eV above its own minimum, of v_Ge(-1) | of v_Ge(-2). Brackets mark a point that the curve leaves out, as one charge's electrons are changing their state there or before it, and a dash one that wasn't obtained.", "points": ["-2.45 | -8.05 | 2.679 | –", "-1.97 | -6.45 | 1.465 | –", "-1.43 | -4.68 | 0.659 | (1.220)", "-0.82 | -2.68 | 0.184 | 0.653", "0.00 | 0.00 | 0.000 | 0.179", "0.25 | 0.82 | 0.013 | 0.098", "0.50 | 1.64 | 0.050 | 0.043", "0.75 | 2.46 | 0.108 | 0.011", "1.00 | 3.28 | 0.181 | 0.000", "1.91 | 6.25 | (0.229) | 0.134", "2.92 | 9.59 | – | 0.572", "4.02 | 13.18 | – | 1.772", "4.44 | 14.58 | – | 2.647"]}, "host_crystal": {"primitive_cell_Å": ["2.7734 -2.7734 0.0000", "-2.7734 0.0000 -2.7734", "2.7734 2.7734 0.0000"], "supercell_matrix": [[3, 6, 3], [3, 0, 3], [3, 0, -3]], "nearest_image_Å": 16.6, "means_over_directions_in_HSE06": {"optical_permittivity": 12.37, "static_permittivity": 12.4}, "masses_of_one_band_and_valley_in_HSE06": {"electron": {"density_of_states": 0.33, "harmonic_mean": 0.26}, "hole": {"density_of_states": 0.46, "harmonic_mean": 0.16}}}, "notes_on_the_results": {"notes_with_values_in_HSE06_unless_they_name_another_method": ["The search for starts, in HSE06 or r²SCAN, met a state well under its own lowest v_Ge(-1), at this charge or another, in which the host had rearranged further or another defect had formed. That state wasn't taken as a start.", "In the search for starts v_Ge(-1) had another spin within 0.1 eV, so its spin is undecided.", "At the other charge's structure v_Ge(-1) has a lower electronic state than the one whose values are given: by 0.05 eV in HISS (net spin 1 μB).", "The search for starts, in HSE06 or r²SCAN, met a state well under its own lowest v_Ge(-2), at this charge or another, in which the host had rearranged further or another defect had formed. That state wasn't taken as a start.", "v_Ge(-2) has parallel spins that are shared among several atoms, which a hybrid's single determinant may favour too much.", "In r²SCAN the carrier changes its orbital on the defect between the minima. The curves keep to one orbital, so barriers beyond that change are less sure."]}, "run_times": ["HSE06 relaxation and search for lower electronic states in our DFT code, 3 runs (215 atoms): 42 to 51 s each on one H200.", "HSE06 in our DFT code: both charges' relaxations, the points of both curves, and the searches for lower electronic states (215 atoms): 373 s on one H200.", "HSE06 relaxation of the perfect supercell, and band edges in the primitive cell, in our DFT code (216 atoms): 20 s on one H200.", "HSE06 electron–phonon couplings with the band edges in our DFT code (215 atoms): 349 s on one H200.", "DD-r²SCAN in our DFT code: both charges' relaxations, the points of both curves, and the searches for lower electronic states (215 atoms): 756 s on one H200.", "DD-r²SCAN relaxation of the perfect supercell, and band edges in the primitive cell, in our DFT code (216 atoms): 28 s on one H200.", "HISS in our DFT code: both charges' relaxations, the points of both curves, and the searches for lower electronic states (215 atoms): 417 s on one H200.", "HISS relaxation of the perfect supercell, and band edges in the primitive cell, in our DFT code (216 atoms): 24 s on one H200.", "r²SCAN in our DFT code: both charges' relaxations, the points of both curves, and the searches for lower electronic states (215 atoms): 2,892 s on 32 vCPUs (AMD EPYC).", "r²SCAN relaxation of the perfect supercell, and band edges in the primitive cell, in our DFT code (216 atoms): 45 s on 32 vCPUs (AMD EPYC)."]}